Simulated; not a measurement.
{"formula": "CeZn", "space_group": "Pm-3m", "property": "orbital make-up of the electronic states", "method": {"name": "r²SCAN, with Löwdin's projections of the states", "program": "our DFT code", "known_error": "In our tests on 61 crystals, our DFT code and VASP agreed within 0.05 eV on a centre and 1 point on a share nine times in ten, but another choice of orbitals often changes a share by 10 to 60% of itself, and typically moves a centre by 0.1 eV, or by 0.3 for an early metal's d and 0.7 for a metal's p."}, "notes": ["Our DFT code projects the states on free atoms' orbitals, made orthogonal by Löwdin's method, and our own script averages over energy, so counts and shares are approximate.", "A shell's centre is the mean energy of the middle 80% of its filled states, over all its element's atoms, and its marks are the means around their 10% and 90% points. Its count includes its share of the bonds, so a formally empty shell has one too.", "In our tests against measurement (in arXiv:1505.05245 and arXiv:2007.11150), r²SCAN put the d states of Zn and Cd 1.6 to 3.2 eV too high.", "Energies are from the Fermi level, and states are counted down to −12 eV, or −17 for Ce 5d and Zn 3d. A shell may have gaps between its marks, so its centre is a mean and needn't be a level. Weight in a distant band can pull a mark far out, and the centre too.", "Densities of states are of both spins, and are converged to about 5%, except beside narrow peaks and in dips. Those at the Fermi level are averaged over about 0.1 eV, so beside a steep edge they take in its tail.", "The rest of the states lies in shells that aren't named, such as most elements' outer s, or in no orbital, as between the atoms. Most metals' empty p shells aren't projected on, so their neighbours' counts and shares take in part of that weight.", "The d shell of Ce is wide enough to take in part of the neighbours' states, so its weight in the filled states and at the Fermi level can be too high.", "These states are calculated without spin–orbit coupling, which would split Ce 4f.", "The remaining notes are on the crystal's structure and ground state.", "A real form can lie above another if it is made at high pressure or temperature. DFT can also misrank two forms, as r²SCAN puts rutile above anatase, and hcp Co above bcc.", "r²SCAN leaves the 4f electron of trivalent Ce at the Fermi level, which can make an insulator a metal. A partly filled 4f shell has several states in r²SCAN, and a calculation can end in one that is up to 0.1 eV per atom above the lowest.", "r²SCAN can give a metal moments that are too large, or that the real one lacks, and can choose the wrong order."], "caution": "The crystal's structure or ground state is in some doubt; see the notes after the results.", "values": {"filled_shells": {"Ce 5d": {"electrons_per_atom": 2.7, "centre_eV": -1.62, "lower_mark_eV": -4.4, "upper_mark_eV": -0.2}, "Ce 4f": {"electrons_per_atom": 1.1, "centre_eV": -0.42, "lower_mark_eV": -1.1, "upper_mark_eV": -0.1}, "Zn 3d": {"electrons_per_atom": 9.9, "centre_eV": -7.18, "lower_mark_eV": -7.3, "upper_mark_eV": -7.1}}, "states_at_the_fermi_level_per_eV_per_atom": 1.5, "mean_states_per_eV_per_atom_in_ranges_from_the_fermi_level": {"−1.5 to 0 eV": 1.14, "−0.3 to 0 eV": 1.59, "0 to 0.3 eV": 1.1, "0 to 1.5 eV": 3.54}, "shares_at_the_fermi_level_percent": {"Ce 4f": 49, "Ce 5d": 39, "Zn 3d": 1, "the rest": 11}, "states_at_the_fermi_level_per_eV_per_atom_of_its_element": {"Ce 5d": 1.19, "Ce 4f": 1.47, "Zn 3d": 0.018}}, "structure": {"cell": {"a": 3.679}, "sites": [["Ce", "1a", 0, 0, 0], ["Zn", "1b", 0.5, 0.5, 0.5]], "relaxed_in": "r²SCAN", "starting_structure": "a measured one from the Crystallography Open Database"}, "ground_state": {"method": "r²SCAN", "program": "our DFT code", "energy_above_hull_meV_per_atom": 25, "magnetic_order": "antiferromagnetic"}, "notes_on_the_results": {"notes": ["Within 1.5 eV of the Fermi level the density of states, per eV and atom and averaged over about 0.1 eV, is highest (6.39) at +1.40 eV. Within 1.5 eV of the Fermi level it is lowest (0.58) at the lower end of that range.", "The remaining notes are on the crystal's structure and ground state.", "The crystal lies 25 meV per atom above another structure of this formula, one built by analogy in space group Pmma.", "In its magnetic order, a distortion strains the crystal by up to 2.8%, which is averaged out in the structure that is given."]}, "run_times": {"this_property": ["Our DFT code, r²SCAN single point with density of states (4 atoms, 500 k-points, 2,916-point k-mesh for the density of states, spin-polarised): 35 s on 4 vCPUs (AMD EPYC)."]}}